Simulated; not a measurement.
{"formula": "BaSrZnS3", "space_group": "Pnma", "property": "refractive index and optical absorption", "method": {"name": "r²SCAN+rVV10 by independent particles, moved to HSE06's gap, without excitons, local fields, phonons or spin–orbit coupling", "program": "dft", "known_error": "In our tests on 54 crystals with direct gaps over 1.2 eV, it missed the refractive index measured below the gap by 3% on average, while Abbe numbers were about a quarter too high, and absorption near the edge was often only half the measured."}, "notes": ["The onsets share the error of HSE06's gap. In our tests on 150 semiconductors to which it gave 1 to 4 eV, HSE06 missed the measured gap by 0.3 eV on average, and was up to about 1 eV too narrow in ionic ones.", "The remaining notes are on the crystal's structure and ground state.", "The gap in r²SCAN+rVV10 is typically 20 to 30% too narrow, by our tests."], "structure": {"cell": {"a": 8.599, "b": 4.082, "c": 16.962}, "sites": [["Ba", "4c", 0.2411, 0.25, 0.0429], ["Sr", "4c", 0.078, 0.25, 0.7822], ["Zn", "4c", 0.1342, 0.25, 0.3636], ["S", "4c", 0.1827, 0.25, 0.2285], ["S", "4c", 0.3788, 0.25, 0.4207], ["S", "4c", 0.4981, 0.25, 0.897]], "relaxed_in": "r²SCAN+rVV10", "starting_structure": "a calculated one from the Open Quantum Materials Database"}, "values": {"refractive_index_at_long_wavelengths": 2.23, "electronic_permittivity": 4.96, "refractive_index_at_589_nm": 2.32, "refractive_index_at_589_nm_by_polarisation": {"along a": 2.32, "along b": 2.33, "along c": 2.31}, "birefringence_at_long_wavelengths": 0.011, "birefringence_at_589_nm": 0.014, "abbe_number": 18, "onset_of_direct_absorption_at_1_per_μm_eV": 3.71, "onset_above_band_gap_eV": 0.56, "onset_of_direct_absorption_at_10_per_μm_eV": 4.18, "direct_absorption_at_589_nm_per_μm": 0, "efficiency_of_an_ideal_solar_cell_0.5_μm_thick_by_direct_absorption_percent": 0.7}, "ground_state": {"method": "r²SCAN+rVV10", "program": "dft", "energy_above_hull_meV_per_atom": 8, "magnetic_order": "none"}, "notes_on_the_results": {"notes": ["Every transition is moved up by 0.62 eV, which makes the least direct gap 3.15 eV, as in HSE06. That is also its band gap.", "The transition across r²SCAN+rVV10's least direct gap, at Γ, is forbidden or nearly so: its Kane energy 2|p|²/m is under 0.01 eV. The first transition at that point whose mean Kane energy is 1 eV or more lies 0.78 eV higher.", "Direct absorption that is under 1 per μm, but can still matter in a thick piece, begins at the least direct gap of 3.15 eV.", "Some polarisation reaches 1 per μm at 3.49 eV, and at 3.83 eV all of them do, a spread of 0.34 eV. By axis, it is first reached at 3.49 eV along a, 3.83 eV along b and 3.77 eV along c.", "Up to 10 eV, the mean ε₂, smoothed, has a peak of 8.8 at 7.4 eV.", "Sunlight (AM1.5G) offers 1.2 mA/cm² above the band gap of 3.15 eV, of which a film 500 nm thick on a mirror, with no reflection at its front, absorbs 0.3. With only the radiative loss of a perfect absorber with that gap, a film's efficiency would be 0.7%."]}, "run_times": {"this_property": ["HSE06 single point with band energies (24 atoms, 24 k-points, bands at 4 k-points): 40 s on 32 vCPUs (AMD EPYC).", "r²SCAN+rVV10 single point with independent-particle optics (24 atoms, 36 k-points, 149 empty bands): 18 min on 4 vCPUs (AMD EPYC).", "r²SCAN+rVV10 single point with independent-particle optics (24 atoms, 36 k-points, 1 k-point for the optics, 88 empty bands): 37 s on 16 vCPUs (AMD EPYC).", "Together these used 1.7 vCPU-hours."]}}